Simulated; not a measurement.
{"formula": "Cs3RbZn2Cl8", "space_group": "P-3m1", "property": "orbital make-up of the electronic states", "method": {"name": "r²SCAN+rVV10, with Löwdin's projections of the states", "program": "our DFT code", "known_error": "In our tests on 61 crystals, our DFT code and VASP agreed within 0.05 eV on a centre and 1 point on a share nine times in ten, but another choice of orbitals often changes a share by 10 to 60% of itself, and typically moves a centre by 0.1 eV, or by 0.3 for an early metal's d and 0.7 for a metal's p."}, "notes": ["Our DFT code projects the states on free atoms' orbitals, made orthogonal by Löwdin's method, and our own script averages over energy, so counts and shares are approximate.", "A shell's centre is the mean energy of the middle 80% of its filled states, over all its element's atoms, and its marks are the means around their 10% and 90% points. Its count includes its share of the bonds, so a formally empty shell has one too.", "In our tests against measurement (in arXiv:1505.05245 and arXiv:2007.11150), r²SCAN put the d states of Zn and Cd 1.6 to 3.2 eV too high.", "Energies are from the valence-band top, and states are counted down to −17 eV. A shell may have gaps between its marks, so its centre is a mean and needn't be a level. Weight in a distant band can pull a mark far out, and the centre too.", "The shares of the highest filled and the lowest empty state are means over any states that are degenerate with them. Those within 0.3 eV can differ, since a flatter band nearby can outweigh that state.", "The empty d shell of Cs isn't projected on, so the other atoms' shares take in part of that weight.", "These states are calculated without spin–orbit coupling, which would split Cs 5p and Rb 4p.", "The remaining notes are on the crystal's structure and ground state.", "The gap of a halide in r²SCAN+rVV10 is typically 25 to 35% too narrow, by our tests."], "caution": "Some of these results are doubtful; see the notes after them.", "values": {"filled_shells": {"Cs 5p": {"electrons_per_atom": 6.0, "centre_eV": -6.22, "lower_mark_eV": -6.4, "upper_mark_eV": -5.9}, "Rb 4p": {"electrons_per_atom": 6.0, "centre_eV": -8.56, "lower_mark_eV": -8.6, "upper_mark_eV": -8.2}, "Zn 3d": {"electrons_per_atom": 10.0, "centre_eV": -4.58, "lower_mark_eV": -4.7, "upper_mark_eV": -3.2}, "Cl 3p": {"electrons_per_atom": 5.7, "centre_eV": -0.99, "lower_mark_eV": -2.9, "upper_mark_eV": -0.2}}, "shares_within_0.3_eV_of_the_valence_band_top_percent": {"Cl 3p": 94, "Zn 3d": 5, "the rest": 1}, "shares_within_0.3_eV_of_the_conduction_band_bottom_percent": {"Cl 3p": 5, "the rest": 95}, "shares_of_the_highest_filled_state_percent": {"Cl 3p": 94, "Zn 3d": 5, "the rest": 1}, "shares_of_the_lowest_empty_state_percent": {"Cl 3p": 3, "the rest": 97}}, "structure": {"cell": {"a": 7.499, "c": 9.698}, "sites": [["Cs", "1a", 0, 0, 0], ["Cs", "2d", "1/3", "2/3", 0.3735], ["Rb", "1b", 0, 0, 0.5], ["Zn", "2d", "1/3", "2/3", 0.8086], ["Cl", "2d", "1/3", "2/3", 0.0352], ["Cl", "6i", 0.175, 0.825, 0.7082]], "relaxed_in": "r²SCAN+rVV10", "starting_structure": "a calculated one from the Alexandria database"}, "ground_state": {"method": "r²SCAN+rVV10", "program": "our DFT code", "energy_above_hull_meV_per_atom": 55, "magnetic_order": "none"}, "notes_on_the_results": {"notes": ["The highest energy at which Cs 5p holds most of the states is −5.90 eV, and the next band begins 1.15 eV above that. The highest energy at which Rb 4p holds most of the states is −8.50 eV, and the next band begins 2.05 eV above that.", "The rest of the states lies in shells that aren't named, such as most elements' outer s, or in no orbital, as between the atoms. At the conduction-band bottom it is so large that the named shells are a poor description. Most metals' empty p shells aren't projected on, so their neighbours' counts and shares take in part of that weight."]}, "run_times": {"this_property": ["Our DFT code, r²SCAN+rVV10 single point with density of states (14 atoms, 48 k-points, 486-point k-mesh for the density of states): 34 s on 16 vCPUs (Intel Xeon)."]}}